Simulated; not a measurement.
{"formula": "NiIrF6", "space_group": "R-3", "property": "effective masses", "method": {"name": "r²SCAN+U without spin–orbit coupling or phonons, as the bare bands' conductivity masses, averaged over each edge's carriers at 300 K", "program": "The DFT code and BoltzTraP2 26.3.1"}, "notes": ["A carrier's mass is the harmonic mean over directions.", "The distance to the next band is the least at one k-point, among the states within 0.1 eV of the edge.", "A density-of-states mass is that of one band with both spins which would hold as many carriers.", "Spin–orbit coupling on its heavy atoms can change the masses markedly.", "The moments are held in their order, which a real crystal may have lost at 300 K. Another order, even of nearly the same energy, can halve or double a heavy mass.", "These masses can depend strongly on the U, and with the same U two codes differed by a quarter in one of our tests. Real carriers in such a crystal may hop as small polarons, which are left out.", "Coordinates of k are in the reciprocal axes of the conventional cell.", "The remaining notes are on the crystal's structure and ground state.", "r²SCAN+U can choose the wrong magnetic order, or give one to a crystal that really has none."], "caution": "Some of these results are doubtful; see the notes after them.", "values": {"electron_mass_mₑ": 18, "electron_masses_by_direction_mₑ": {"in the ab plane": 24, "along c": 12}, "electron_density_of_states_mass_mₑ": 14, "effective_density_of_conduction_states_at_300_K_per_cm3": 1.4e+21, "conduction_bottom_at": "zone-boundary point k = (0.5, 0, 0.5)", "distance_to_the_next_conduction_band_of_its_spin_eV": 2.26, "distance_to_the_conduction_bottom_of_the_other_spin_eV": 2.39, "hole_mass_mₑ": 9.0, "hole_masses_by_direction_mₑ": {"in the ab plane": 9.3, "along c": 8.4}, "hole_density_of_states_mass_mₑ": 14, "effective_density_of_valence_states_at_300_K_per_cm3": 1.3e+21, "valence_top_at": "near k = (0.17, 0.01, 1.13)", "distance_to_the_next_valence_band_of_its_spin_eV": 0.0, "distance_to_the_valence_top_of_the_other_spin_eV": 0.17}, "structure": {"cell": {"a": 4.957, "c": 13.666}, "sites": [["Ni", "3a", 0, 0, 0], ["Ir", "3b", 0, 0, 0.5], ["F", "18f", 0.0082, 0.3559, 0.2499]], "relaxed_in": "r²SCAN+U (U = 2.4 eV on Ni)", "starting_structure": "a calculated one, made by putting other elements into a structure from the Materials Project or the Crystallography Open Database and relaxing it with the learned potential PET-OMat"}, "ground_state": {"method": "r²SCAN+U", "program": "dft", "energy_above_hull_meV_per_atom": 0, "magnetic_order": "ferromagnetic"}, "notes_on_the_results": {"notes": ["The gap of these bands, 0.54 eV, is well under HSE06's, 2.12, but HSE06 can overstate the gaps of such compounds, so either may be the nearer.", "The real crystal may be a metal, without these band edges.", "The remaining notes are on the crystal's structure and ground state.", "The crystal has moments on Ir, which has no U, and in our tests on such compounds the gap in r²SCAN+U was typically a third of HSE06's.", "The ground state leaves out spin–orbit coupling, which is strong on Ir, and can change or remove the moments, and with them the order and any gap.", "A further run with spin–orbit coupling ended with markedly other moments than the ground state's, which may or may not be the coupling's doing."], "on_the_method": {"known_error": "We have no test on magnets or on bands as narrow as its electrons' and holes', whose masses depend strongly on the functional and the U, and whose real carriers often hop as small polarons."}}, "run_times": {"this_property": ["r²SCAN+U single point with band energies, 5 runs (8 atoms, 8×8×8 k-mesh, spin-polarised): from 11 s (bands at 24 k-points) to 15 s (bands at 320 k-points) on 16 vCPUs, summing to 63 s.", "r²SCAN+U single point with band energies (8 atoms, 8×8×8 k-mesh, bands at 1 k-point, spin-polarised): 17 s on 4 vCPUs (AMD EPYC).", "BoltzTraP2, band interpolation and Boltzmann transport (8 atoms, 5 bands, 398 irreducible k-points): 9 s on 4 vCPUs (AMD EPYC).", "Together these used 19 vCPU-minutes."]}}